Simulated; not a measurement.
{"formula": "Sr2OSe", "space_group": "P2_1/c", "property": "orbital make-up of the electronic states", "method": {"name": "r²SCAN+rVV10, with Löwdin's projections of the states", "program": "our DFT code", "known_error": "In our tests on 61 crystals, our DFT code and VASP agreed within 0.05 eV on a centre and 1 point on a share nine times in ten, but another choice of orbitals often changes a share by 10 to 60% of itself, and typically moves a centre by 0.1 eV, or by 0.3 for an early metal's d and 0.7 for a metal's p."}, "notes": ["Our DFT code projects the states on free atoms' orbitals, made orthogonal by Löwdin's method, and our own script averages over energy, so counts and shares are approximate.", "A shell's centre is the mean energy of the middle 80% of its filled states, over all its element's atoms, and its marks are the means around their 10% and 90% points. Its count includes its share of the bonds, so a formally empty shell has one too.", "What a shell has below the lowest energy that is counted, as in the 2s bands of N, O and F, is left out, so its count can be short.", "Energies are from the valence-band top, and states are counted down to −12 eV. A shell may have gaps between its marks, so its centre is a mean and needn't be a level. Weight in a distant band can pull a mark far out, and the centre too.", "The shares of the highest filled and the lowest empty state are means over any states that are degenerate with them. Those within 0.3 eV can differ, since a flatter band nearby can outweigh that state.", "The rest of the states lies in shells that aren't named, such as most elements' outer s, or in no orbital, as between the atoms. At the lowest empty state it is so large that the named shells are a poor description. Most metals' empty p shells aren't projected on, so their neighbours' counts and shares take in part of that weight.", "The empty d shell of Sr is projected on for the shares, and not for the counts.", "The d shell of Sr is wide enough to take in part of the neighbours' states, so its weight in the filled states can be too high.", "These states are calculated without spin–orbit coupling, which would split Se 4p.", "The remaining notes are on the crystal's structure and ground state.", "The gap in r²SCAN+rVV10 is typically 20 to 30% too narrow, by our tests."], "caution": "The crystal's structure or ground state is in some doubt; see the notes after the results.", "structure": {"cell": {"a": 7.481, "b": 7.934, "c": 6.764, "beta": 104.98}, "sites": [["Sr", "4e", 0.0597, 0.1196, 0.2323], ["Sr", "4e", 0.3691, 0.7497, 0.9668], ["O", "4e", 0.138, 0.6658, 0.6401], ["Se", "4e", 0.3144, 0.0799, 0.6926]], "relaxed_in": "r²SCAN+rVV10", "starting_structure": "a calculated one from the Alexandria database"}, "values": {"filled_shells": {"O 2p": {"electrons_per_atom": 5.4, "centre_eV": -1.08, "lower_mark_eV": -1.8, "upper_mark_eV": -0.4}, "Se 4p": {"electrons_per_atom": 5.4, "centre_eV": -0.96, "lower_mark_eV": -1.9, "upper_mark_eV": -0.3}}, "shares_within_0.3_eV_of_the_valence_band_top_percent": {"Se 4p": 56, "O 2p": 36, "Sr 4d": 6, "the rest": 3}, "shares_within_0.3_eV_of_the_conduction_band_bottom_percent": {"Sr 4d": 80, "O 2p": 3, "Se 4p": 2, "the rest": 15}, "shares_of_the_highest_filled_state_percent": {"Se 4p": 59, "O 2p": 36, "Sr 4d": 3, "the rest": 2}, "shares_of_the_lowest_empty_state_percent": {"Sr 4d": 9, "the rest": 91}}, "ground_state": {"method": "r²SCAN+rVV10", "program": "our DFT code", "energy_above_hull_meV_per_atom": 93, "magnetic_order": "none"}, "notes_on_the_results": {"notes": ["The remaining notes are on the crystal's structure and ground state.", "Another structure of this formula, one from Alexandria in space group P4/nmm, lies 21 meV per atom below the crystal."]}, "run_times": {"this_property": ["Our DFT code, r²SCAN+rVV10 single point with density of states, 2 runs (16 atoms, 4×4×4 k-mesh, 504-point k-mesh for the density of states): 53 to 55 s each on 16 vCPUs (AMD EPYC).", "Of these, the runs added for the analysis of the shells (methods run: r²SCAN+rVV10) used 14 vCPU-minutes.", "Of these, the runs added for the analysis of the band edges (methods run: r²SCAN+rVV10) used 15 vCPU-minutes.", "A calculation may also rest on runs that weren't added for it."]}}